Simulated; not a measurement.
{"material": "amorphous B₀.₈Hf₀.₂O₁.₆ on 4H-SiC", "family": "amorphous insulators on GaN and silicon carbide", "design": {"channel": "4H-SiC", "host": "B", "guest": "Hf", "share": 0.2, "nitrogen": 0}, "what": "one periodic stack of amorphous B₀.₈Hf₀.₂O₁.₆ and 4H-SiC(0001), with two interfaces", "formula": "Hf9B36C120H24O84Si120", "method": "Quenched from the melt with the learned potential PET-MAD, and partly relaxed in r²SCAN with the channel's inner planes held. The barriers use this stack's line-up, HSE06 edges for the channel, and dielectric-dependent PBE0 edges for the vibrating glass. The channel is two mirrored halves, whose backs are capped with hydrogen and face each other across a gap.", "check_against_measurements": {"summary": "Barriers for holes were compared with 18 photoemission values from three groups, mostly of simple oxides on GaN. A change of insulator within one group's values was 0.63 eV off, against 1.03 eV for predicting no change, but among the metal oxides alone it was hardly better than predicting no change. Barriers for electrons failed the same check (1.6 eV off, no better than no change), and oxynitrides, the interface's own dipole and the other properties are unchecked.", "properties": {"barrier for holes": {"bar": "missed, with an error in a change of 0.63 eV, where 0.5 was allowed and predicting no change gives 1.03", "least_change_taken_as_resolved": "0.65 eV"}}, "failed": {"barrier for electrons": "an error in a change of 1.63 eV, against a bar of 0.50 and 1.60 for predicting no change"}}, "known_limit": "Against 12 measured cases on GaN and SiC, ten of this method's conduction edges were within about 0.8 eV, as often high as low. MgO's was about 3 eV too low, and that of an oxide of Al and Ti 1.5 eV too high. So a change in the barrier for electrons between insulators was no better than predicting none.", "caveats": ["By our own rule, a cell is partly crystallised if its cations' strongest Bragg peak is over half a perfect crystal's. Glassy ones have 0.15 to 0.4 of it, and some lie between.", "The hybrid's gaps of these glasses can miss those of real films by about 2 eV either way. Silica's is 9.9 eV against a measured 8.9 (Afanas'ev and Stesmans, 2000), and MgO's barriers on GaN are 2.3 eV for holes and 0.1 for electrons, against a measured 1.2 and 2.8 (Supardan and colleagues, 2019)."], "quench_ps": 13.8, "partly_crystallised": false, "strongest_bragg_peak_of_the_cations": 0.137, "barriers_ev": {"electrons": 3.204, "holes": 2.697}, "r2scan_gap_at_one_k_point_ev": 3.088, "largest_force_left_ev_angstrom": 0.056, "structure_from_learned_potential": {"lattice_angstrom": [[9.228, 5.328, 0.0], [-9.228, 5.328, 0.0], [0.0, 0.0, 45.593]], "sites_fractional": [["Si", 0.0045, 0.5037, 0.6034], ["Si", 0.1564, 0.8345, 0.6028], ["Si", 0.0014, 0.0074, 0.5993], ["Si", 0.1627, 0.3285, 0.5988], ["Si", 0.3357, 0.6626, 0.6018], ["Si", 0.3335, 0.1659, 0.5998], ["Si", 0.4954, 0.5002, 0.5988], ["Si", 0.6656, 0.833, 0.5999], ["Si", 0.4894, 0.0017, 0.6023], ["Si", 0.6669, 0.3389, 0.6004], ["Si", 0.8263, 0.672, 0.6001], ["Si", 0.8277, 0.1682, 0.602], ["C", 0.1687, 0.6706, 0.5896], ["C", 0.3252, 0.9963, 0.5868], ["C", 0.169, 0.1675, 0.5853], ["C", 0.3278, 0.4971, 0.5857], ["C", 0.4982, 0.8364, 0.589], ["C", 0.499, 0.3344, 0.5867], ["C", 0.6613, 0.6662, 0.5853], ["C", 0.8312, 0.0034, 0.5874], ["C", 0.661, 0.1668, 0.5883], ["C", 0.8371, 0.5063, 0.5886], ["C", 0.9951, 0.8359, 0.587], ["C", 0.996, 0.3343, 0.588], ["Si", 0.1672, 0.6676, 0.5468], ["Si", 0.3314, 0.9985, 0.5458], ["Si", 0.1675, 0.1667, 0.5449], ["Si", 0.3322, 0.4995, 0.5451], ["Si", 0.4993, 0.834, 0.5465], ["Si", 0.4997, 0.3333, 0.5455], ["Si", 0.6659, 0.6666, 0.5449], ["Si", 0.8329, 0.0009, 0.5458], ["Si", 0.6655, 0.1663, 0.5463], ["Si", 0.8347, 0.5013, 0.5464], ["Si", 0.9996, 0.8339, 0.5457], ["Si", 0.9989, 0.3337, 0.5461], ["C", 0.1667, 0.5, 0.5321], ["C", 0.3333, 0.8333, 0.5321], ["C", 0.1667, 1.0, 0.5321], ["C", 0.3333, 0.3333, 0.5321], ["C", 0.5, 0.6667, 0.5321], ["C", 0.5, 0.1667, 0.5321], ["C", 0.6667, 0.5, 0.5321], ["C", 0.8333, 0.8333, 0.5321], ["C", 0.6667, 1.0, 0.5321], ["C", 0.8333, 0.3333, 0.5321], ["C", 0.0, 0.6667, 0.5321], ["C", 0.0, 0.1667, 0.5321], ["Si", 0.1667, 0.5, 0.4906], ["Si", 0.3333, 0.8333, 0.4906], ["Si", 0.1667, 1.0, 0.4906], ["Si", 0.3333, 0.3333, 0.4906], ["Si", 0.5, 0.6667, 0.4906], ["Si", 0.5, 0.1667, 0.4906], ["Si", 0.6667, 0.5, 0.4906], ["Si", 0.8333, 0.8333, 0.4906], ["Si", 0.6667, 1.0, 0.4906], ["Si", 0.8333, 0.3333, 0.4906], ["Si", 0.0, 0.6667, 0.4906], ["Si", 0.0, 0.1667, 0.4906], ["C", 0.1667, 0.6667, 0.4768], ["C", 0.3333, 0.0, 0.4768], ["C", 0.1667, 0.1667, 0.4768], ["C", 0.3333, 0.5, 0.4768], ["C", 0.5, 0.8333, 0.4768], ["C", 0.5, 0.3333, 0.4768], ["C", 0.6667, 0.6667, 0.4768], ["C", 0.8333, 0.0, 0.4768], ["C", 0.6667, 0.1667, 0.4768], ["C", 0.8333, 0.5, 0.4768], ["C", 0.0, 0.8333, 0.4768], ["C", 0.0, 0.3333, 0.4768], ["Si", 0.1667, 0.6667, 0.4354], ["Si", 0.3333, 0.0, 0.4354], ["Si", 0.1667, 0.1667, 0.4354], ["Si", 0.3333, 0.5, 0.4354], ["Si", 0.5, 0.8333, 0.4354], ["Si", 0.5, 0.3333, 0.4354], ["Si", 0.6667, 0.6667, 0.4354], ["Si", 0.8333, 0.0, 0.4354], ["Si", 0.6667, 0.1667, 0.4354], ["Si", 0.8333, 0.5, 0.4354], ["Si", 0.0, 0.8333, 0.4354], ["Si", 0.0, 0.3333, 0.4354], ["C", 1.0, 0.5, 0.4217], ["C", 0.1667, 0.8333, 0.4217], ["C", 0.0, 0.0, 0.4217], ["C", 0.1667, 0.3333, 0.4217], ["C", 0.3333, 0.6667, 0.4217], ["C", 0.3333, 0.1667, 0.4217], ["C", 0.5, 0.5, 0.4217], ["C", 0.6667, 0.8333, 0.4217], ["C", 0.5, 1.0, 0.4217], ["C", 0.6667, 0.3333, 0.4217], ["C", 0.8333, 0.6667, 0.4217], ["C", 0.8333, 0.1667, 0.4217], ["Si", 1.0, 0.5, 0.3802], ["Si", 0.1667, 0.8333, 0.3802], ["Si", 0.0, 0.0, 0.3802], ["Si", 0.1667, 0.3333, 0.3802], ["Si", 0.3333, 0.6667, 0.3802], ["Si", 0.3333, 0.1667, 0.3802], ["Si", 0.5, 0.5, 0.3802], ["Si", 0.6667, 0.8333, 0.3802], ["Si", 0.5, 1.0, 0.3802], ["Si", 0.6667, 0.3333, 0.3802], ["Si", 0.8333, 0.6667, 0.3802], ["Si", 0.8333, 0.1667, 0.3802], ["C", 0.1667, 0.6667, 0.3663], ["C", 0.3333, 0.0, 0.3663], ["C", 0.1667, 0.1667, 0.3663], ["C", 0.3333, 0.5, 0.3663], ["C", 0.5, 0.8333, 0.3663], ["C", 0.5, 0.3333, 0.3663], ["C", 0.6667, 0.6667, 0.3663], ["C", 0.8333, 0.0, 0.3663], ["C", 0.6667, 0.1667, 0.3663], ["C", 0.8333, 0.5, 0.3663], ["C", 0.0, 0.8333, 0.3663], ["C", 0.0, 0.3333, 0.3663], ["H", 0.1667, 0.6667, 0.3429], ["H", 0.3333, 0.0, 0.3429], ["H", 0.1667, 0.1667, 0.3429], ["H", 0.3333, 0.5, 0.3429], ["H", 0.5, 0.8333, 0.3429], ["H", 0.5, 0.3333, 0.3429], ["H", 0.6667, 0.6667, 0.3429], ["H", 0.8333, 0.0, 0.3429], ["H", 0.6667, 0.1667, 0.3429], ["H", 0.8333, 0.5, 0.3429], ["H", 0.0, 0.8333, 0.3429], ["H", 0.0, 0.3333, 0.3429], ["Si", 0.9987, 0.5058, 0.0003], ["Si", 0.175, 0.8433, 0.0017], ["Si", 0.0015, 0.0001, 0.9997], ["Si", 0.1615, 0.3337, 0.0002], ["Si", 0.3314, 0.6686, 0.0017], ["Si", 0.3395, 0.1758, 0.0003], ["Si", 0.4949, 0.5096, 0.9994], ["Si", 0.6735, 0.8398, 0.9982], ["Si", 0.4979, 0.0012, 1.0], ["Si", 0.6607, 0.3363, 0.9992], ["Si", 0.8416, 0.6692, 0.0005], ["Si", 0.8414, 0.1725, 0.9987], ["C", 0.1669, 0.6714, 0.0142], ["C", 0.3381, 0.0087, 0.0152], ["C", 0.168, 0.1692, 0.0129], ["C", 0.3289, 0.5008, 0.0144], ["C", 0.5026, 0.8355, 0.0129], ["C", 0.5002, 0.3435, 0.014], ["C", 0.6702, 0.6701, 0.0119], ["C", 0.8362, 0.0046, 0.0136], ["C", 0.6687, 0.1696, 0.0113], ["C", 0.8305, 0.4994, 0.0138], ["C", 0.004, 0.836, 0.0145], ["C", 0.0, 0.3396, 0.014], ["Si", 0.1665, 0.6672, 0.0556], ["Si", 0.3342, 0.0018, 0.0558], ["Si", 0.1669, 0.1669, 0.0548], ["Si", 0.3324, 0.4994, 0.0556], ["Si", 0.5011, 0.834, 0.0549], ["Si", 0.5, 0.3357, 0.0552], ["Si", 0.6673, 0.667, 0.0545], ["Si", 0.8336, 0.0008, 0.0549], ["Si", 0.6673, 0.1671, 0.0543], ["Si", 0.8323, 0.4995, 0.0553], ["Si", 0.0006, 0.8339, 0.0555], ["Si", 0.9998, 0.3344, 0.0553], ["C", 0.1667, 0.5, 0.0689], ["C", 0.3333, 0.8333, 0.0689], ["C", 0.1667, 1.0, 0.0689], ["C", 0.3333, 0.3333, 0.0689], ["C", 0.5, 0.6667, 0.0689], ["C", 0.5, 0.1667, 0.0689], ["C", 0.6667, 0.5, 0.0689], ["C", 0.8333, 0.8333, 0.0689], ["C", 0.6667, 1.0, 0.0689], ["C", 0.8333, 0.3333, 0.0689], ["C", 0.0, 0.6667, 0.0689], ["C", 0.0, 0.1667, 0.0689], ["Si", 0.1667, 0.5, 0.1104], ["Si", 0.3333, 0.8333, 0.1104], ["Si", 0.1667, 1.0, 0.1104], ["Si", 0.3333, 0.3333, 0.1104], ["Si", 0.5, 0.6667, 0.1104], ["Si", 0.5, 0.1667, 0.1104], ["Si", 0.6667, 0.5, 0.1104], ["Si", 0.8333, 0.8333, 0.1104], ["Si", 0.6667, 1.0, 0.1104], ["Si", 0.8333, 0.3333, 0.1104], ["Si", 0.0, 0.6667, 0.1104], ["Si", 0.0, 0.1667, 0.1104], ["C", 0.1667, 0.6667, 0.1243], ["C", 0.3333, 0.0, 0.1243], ["C", 0.1667, 0.1667, 0.1243], ["C", 0.3333, 0.5, 0.1243], ["C", 0.5, 0.8333, 0.1243], ["C", 0.5, 0.3333, 0.1243], ["C", 0.6667, 0.6667, 0.1243], ["C", 0.8333, 0.0, 0.1243], ["C", 0.6667, 0.1667, 0.1243], ["C", 0.8333, 0.5, 0.1243], ["C", 0.0, 0.8333, 0.1243], ["C", 0.0, 0.3333, 0.1243], ["Si", 0.1667, 0.6667, 0.1657], ["Si", 0.3333, 0.0, 0.1657], ["Si", 0.1667, 0.1667, 0.1657], ["Si", 0.3333, 0.5, 0.1657], ["Si", 0.5, 0.8333, 0.1657], ["Si", 0.5, 0.3333, 0.1657], ["Si", 0.6667, 0.6667, 0.1657], ["Si", 0.8333, 0.0, 0.1657], ["Si", 0.6667, 0.1667, 0.1657], ["Si", 0.8333, 0.5, 0.1657], ["Si", 0.0, 0.8333, 0.1657], ["Si", 0.0, 0.3333, 0.1657], ["C", 1.0, 0.5, 0.1794], ["C", 0.1667, 0.8333, 0.1794], ["C", 0.0, 0.0, 0.1794], ["C", 0.1667, 0.3333, 0.1794], ["C", 0.3333, 0.6667, 0.1794], ["C", 0.3333, 0.1667, 0.1794], ["C", 0.5, 0.5, 0.1794], ["C", 0.6667, 0.8333, 0.1794], ["C", 0.5, 1.0, 0.1794], ["C", 0.6667, 0.3333, 0.1794], ["C", 0.8333, 0.6667, 0.1794], ["C", 0.8333, 0.1667, 0.1794], ["Si", 1.0, 0.5, 0.2209], ["Si", 0.1667, 0.8333, 0.2209], ["Si", 0.0, 0.0, 0.2209], ["Si", 0.1667, 0.3333, 0.2209], ["Si", 0.3333, 0.6667, 0.2209], ["Si", 0.3333, 0.1667, 0.2209], ["Si", 0.5, 0.5, 0.2209], ["Si", 0.6667, 0.8333, 0.2209], ["Si", 0.5, 1.0, 0.2209], ["Si", 0.6667, 0.3333, 0.2209], ["Si", 0.8333, 0.6667, 0.2209], ["Si", 0.8333, 0.1667, 0.2209], ["C", 0.1667, 0.6667, 0.2347], ["C", 0.3333, 0.0, 0.2347], ["C", 0.1667, 0.1667, 0.2347], ["C", 0.3333, 0.5, 0.2347], ["C", 0.5, 0.8333, 0.2347], ["C", 0.5, 0.3333, 0.2347], ["C", 0.6667, 0.6667, 0.2347], ["C", 0.8333, 0.0, 0.2347], ["C", 0.6667, 0.1667, 0.2347], ["C", 0.8333, 0.5, 0.2347], ["C", 0.0, 0.8333, 0.2347], ["C", 0.0, 0.3333, 0.2347], ["H", 0.1667, 0.6667, 0.2582], ["H", 0.3333, 0.0, 0.2582], ["H", 0.1667, 0.1667, 0.2582], ["H", 0.3333, 0.5, 0.2582], ["H", 0.5, 0.8333, 0.2582], ["H", 0.5, 0.3333, 0.2582], ["H", 0.6667, 0.6667, 0.2582], ["H", 0.8333, 0.0, 0.2582], ["H", 0.6667, 0.1667, 0.2582], ["H", 0.8333, 0.5, 0.2582], ["H", 0.0, 0.8333, 0.2582], ["H", 0.0, 0.3333, 0.2582], ["O", 0.0304, 0.5083, 0.6393], ["O", 0.6997, 0.1909, 0.751], ["O", 0.0865, 0.1733, 0.6785], ["B", 0.0183, 0.7839, 0.7828], ["O", 0.405, 0.712, 0.8322], ["O", 0.3528, 0.6337, 0.6368], ["O", 0.3399, 0.0372, 0.6799], ["O", 0.8672, 0.11, 0.7423], ["B", 0.9075, 0.8967, 0.8169], ["O", 0.6915, 0.4026, 0.764], ["O", 0.0172, 0.2067, 0.9203], ["O", 0.1909, 0.3138, 0.7921], ["B", 0.5416, 0.4787, 0.838], ["O", 0.9744, 0.0082, 0.8375], ["B", 0.5267, 0.354, 0.7061], ["Hf", 0.4306, 0.8371, 0.8628], ["O", 0.0168, 0.0377, 0.6346], ["O", 0.9917, 0.5259, 0.9644], ["O", 0.0031, 0.8784, 0.6798], ["O", 0.4931, 0.3465, 0.9241], ["O", 0.5475, 0.7529, 0.8897], ["O", 0.5507, 0.1815, 0.7901], ["O", 0.1302, 0.8391, 0.6385], ["O", 0.207, 0.1652, 0.8726], ["O", 0.3419, 0.549, 0.9212], ["B", 0.6415, 0.4933, 0.7728], ["O", 0.9833, 0.6523, 0.6721], ["B", 0.1244, 0.4115, 0.8541], ["O", 0.4686, 0.9883, 0.9643], ["O", 0.7467, 0.7685, 0.6796], ["O", 0.8813, 0.6772, 0.9644], ["B", 0.1957, 0.2463, 0.7671], ["O", 0.6323, 0.3365, 0.9637], ["O", 0.6905, 0.8397, 0.9628], ["O", 0.6737, 0.8196, 0.6355], ["O", 0.6994, 0.234, 0.6747], ["O", 0.6064, 0.3943, 0.6813], ["B", 0.4888, 0.0376, 0.7967], ["B", 0.8107, 0.2141, 0.6657], ["O", 0.5647, 0.4973, 0.8679], ["B", 0.8771, 0.8568, 0.6931], ["O", 0.281, 0.3228, 0.7435], ["O", 0.3693, 0.1946, 0.9647], ["B", 0.3787, 0.0649, 0.6515], ["O", 0.2681, 0.0616, 0.8205], ["Hf", 0.3756, 0.552, 0.8058], ["O", 0.6727, 0.3598, 0.6352], ["B", 0.3364, 0.9418, 0.9513], ["O", 0.7944, 0.9406, 0.9004], ["B", 0.2746, 0.6993, 0.7045], ["Hf", 0.4494, 0.7858, 0.751], ["O", 0.6344, 0.986, 0.872], ["B", 0.0697, 0.5983, 0.6637], ["O", 0.4882, 0.4346, 0.7733], ["B", 0.6447, 0.2579, 0.7676], ["O", 0.9871, 0.8351, 0.8075], ["O", 0.0302, 0.6633, 0.7845], ["Hf", 0.056, 0.5001, 0.7902], ["B", 0.3719, 0.576, 0.951], ["O", 0.5839, 0.6119, 0.822], ["O", 0.2628, 0.9031, 0.8605], ["B", 0.7483, 0.4194, 0.8235], ["O", 0.4863, 0.5069, 0.6344], ["B", 0.7878, 0.9726, 0.7304], ["Hf", 0.845, 0.849, 0.935], ["B", 0.262, 0.5807, 0.8993], ["O", 0.5158, 0.4573, 0.722], ["B", 0.0878, 0.1683, 0.6488], ["O", 0.211, 0.0306, 0.7231], ["O", 0.7289, 0.632, 0.7799], ["B", 0.4981, 0.2916, 0.9498], ["B", 0.2751, 0.4879, 0.6981], ["O", 0.1398, 0.3245, 0.9642], ["B", 0.8388, 0.2144, 0.752], ["O", 0.6424, 0.8915, 0.7316], ["O", 0.1541, 0.4914, 0.829], ["O", 0.865, 0.4205, 0.8196], ["O", 0.3405, 0.1531, 0.6358], ["O", 0.5452, 0.7064, 0.7799], ["B", 0.9614, 0.6209, 0.9497], ["O", 0.8116, 0.6958, 0.6354], ["O", 0.9091, 0.2418, 0.6871], ["B", 0.1327, 0.9976, 0.7484], ["O", 0.3836, 0.3889, 0.8313], ["B", 0.0333, 0.7919, 0.6631], ["O", 0.3238, 0.654, 0.9654], ["O", 0.154, 0.3005, 0.6343], ["O", 0.0252, 0.9281, 0.9047], ["O", 0.0119, 0.6683, 0.9226], ["O", 0.4593, 0.0099, 0.6379], ["B", 0.7417, 0.7571, 0.65], ["B", 0.3317, 0.0924, 0.7067], ["Hf", 0.1533, 0.8446, 0.9008], ["O", 0.1881, 0.4682, 0.8811], ["O", 0.2047, 0.861, 0.966], ["O", 0.2728, 0.7119, 0.8955], ["O", 0.2651, 0.6025, 0.7747], ["B", 0.6673, 0.7075, 0.7965], ["O", 0.4581, 0.9333, 0.7776], ["B", 0.3191, 0.9924, 0.836], ["O", 0.4529, 0.2151, 0.7169], ["Hf", 0.0081, 0.1011, 0.8838], ["O", 0.7712, 0.8487, 0.8068], ["O", 0.6259, 0.4094, 0.8264], ["Hf", 0.5367, 0.5351, 0.9064], ["B", 0.3951, 0.5416, 0.6491], ["O", 0.948, 0.3395, 0.7633], ["O", 0.3162, 0.8153, 0.7209], ["O", 0.9958, 0.984, 0.9647], ["O", 0.8259, 0.1719, 0.6379], ["B", 0.4263, 0.4027, 0.746], ["O", 0.4474, 0.9977, 0.827], ["O", 0.8776, 0.1847, 0.9632], ["B", 0.659, 0.3274, 0.6642], ["O", 0.1387, 0.3864, 0.7055], ["O", 0.8807, 0.9315, 0.7174], ["B", 0.0463, 0.2656, 0.6904], ["O", 0.3281, 0.9671, 0.9226], ["Hf", 0.1929, 0.1911, 0.8303], ["B", 0.0107, 0.237, 0.9487], ["O", 0.7301, 0.6568, 0.9189], ["O", 0.4631, 0.5301, 0.963], ["O", 0.3396, 0.6165, 0.7143], ["O", 0.0589, 0.8571, 0.7566], ["O", 0.191, 0.6361, 0.6798], ["O", 0.0453, 0.2649, 0.8525], ["O", 0.351, 0.4772, 0.6755], ["B", 0.6607, 0.8929, 0.8878], ["O", 0.1271, 0.0986, 0.7671]]}, "structure_after_r2scan": {"lattice_angstrom": [[9.228, 5.328, 0.0], [-9.228, 5.328, 0.0], [0.0, 0.0, 45.593]], "sites_fractional": [["Si", 0.0065, 0.5014, 0.6035], ["Si", 0.1584, 0.8313, 0.6023], ["Si", 0.0018, 0.0036, 0.599], ["Si", 0.1626, 0.3249, 0.5994], ["Si", 0.3368, 0.66, 0.6021], ["Si", 0.3341, 0.1632, 0.6001], ["Si", 0.4973, 0.4984, 0.5988], ["Si", 0.6674, 0.8313, 0.6001], ["Si", 0.4908, 0.9993, 0.6022], ["Si", 0.6683, 0.3366, 0.6006], ["Si", 0.8278, 0.6695, 0.6001], ["Si", 0.8292, 0.1657, 0.602], ["C", 0.1701, 0.6681, 0.5895], ["C", 0.3265, 0.9944, 0.5867], ["C", 0.1697, 0.165, 0.5855], ["C", 0.3283, 0.4941, 0.5861], ["C", 0.4993, 0.834, 0.5893], ["C", 0.5002, 0.3324, 0.5871], ["C", 0.6626, 0.6645, 0.5853], ["C", 0.8321, 0.0014, 0.5873], ["C", 0.6625, 0.165, 0.5884], ["C", 0.8382, 0.504, 0.5888], ["C", 0.9965, 0.8332, 0.5869], ["C", 0.9971, 0.3321, 0.5881], ["Si", 0.1676, 0.667, 0.5468], ["Si", 0.3315, 0.9984, 0.5458], ["Si", 0.1678, 0.1664, 0.545], ["Si", 0.3319, 0.4987, 0.5454], ["Si", 0.4995, 0.8336, 0.5466], ["Si", 0.4998, 0.3329, 0.5457], ["Si", 0.6661, 0.6662, 0.545], ["Si", 0.8329, 0.0005, 0.5459], ["Si", 0.6657, 0.1659, 0.5464], ["Si", 0.835, 0.5011, 0.5465], ["Si", 0.9998, 0.8334, 0.5457], ["Si", 0.9991, 0.3334, 0.5463], ["C", 0.1667, 0.5, 0.5321], ["C", 0.3333, 0.8333, 0.5321], ["C", 0.1667, 1.0, 0.5321], ["C", 0.3333, 0.3333, 0.5321], ["C", 0.5, 0.6667, 0.5321], ["C", 0.5, 0.1667, 0.5321], ["C", 0.6667, 0.5, 0.5321], ["C", 0.8333, 0.8333, 0.5321], ["C", 0.6667, 1.0, 0.5321], ["C", 0.8333, 0.3333, 0.5321], ["C", 0.0, 0.6667, 0.5321], ["C", 0.0, 0.1667, 0.5321], ["Si", 0.1667, 0.5, 0.4906], ["Si", 0.3333, 0.8333, 0.4906], ["Si", 0.1667, 1.0, 0.4906], ["Si", 0.3333, 0.3333, 0.4906], ["Si", 0.5, 0.6667, 0.4906], ["Si", 0.5, 0.1667, 0.4906], ["Si", 0.6667, 0.5, 0.4906], ["Si", 0.8333, 0.8333, 0.4906], ["Si", 0.6667, 1.0, 0.4906], ["Si", 0.8333, 0.3333, 0.4906], ["Si", 0.0, 0.6667, 0.4906], ["Si", 0.0, 0.1667, 0.4906], ["C", 0.1667, 0.6667, 0.4768], ["C", 0.3333, 0.0, 0.4768], ["C", 0.1667, 0.1667, 0.4768], ["C", 0.3333, 0.5, 0.4768], ["C", 0.5, 0.8333, 0.4768], ["C", 0.5, 0.3333, 0.4768], ["C", 0.6667, 0.6667, 0.4768], ["C", 0.8333, 0.0, 0.4768], ["C", 0.6667, 0.1667, 0.4768], ["C", 0.8333, 0.5, 0.4768], ["C", 0.0, 0.8333, 0.4768], ["C", 0.0, 0.3333, 0.4768], ["Si", 0.1667, 0.6667, 0.4354], ["Si", 0.3333, 0.0, 0.4354], ["Si", 0.1667, 0.1667, 0.4354], ["Si", 0.3333, 0.5, 0.4354], ["Si", 0.5, 0.8333, 0.4354], ["Si", 0.5, 0.3333, 0.4354], ["Si", 0.6667, 0.6667, 0.4354], ["Si", 0.8333, 0.0, 0.4354], ["Si", 0.6667, 0.1667, 0.4354], ["Si", 0.8333, 0.5, 0.4354], ["Si", 0.0, 0.8333, 0.4354], ["Si", 0.0, 0.3333, 0.4354], ["C", 1.0, 0.5, 0.4217], ["C", 0.1667, 0.8333, 0.4217], ["C", 0.0, 0.0, 0.4217], ["C", 0.1667, 0.3333, 0.4217], ["C", 0.3333, 0.6667, 0.4217], ["C", 0.3333, 0.1667, 0.4217], ["C", 0.5, 0.5, 0.4217], ["C", 0.6667, 0.8333, 0.4217], ["C", 0.5, 1.0, 0.4217], ["C", 0.6667, 0.3333, 0.4217], ["C", 0.8333, 0.6667, 0.4217], ["C", 0.8333, 0.1667, 0.4217], ["Si", 1.0, 0.5, 0.3802], ["Si", 0.1667, 0.8333, 0.3802], ["Si", 0.0, 0.0, 0.3802], ["Si", 0.1667, 0.3333, 0.3802], ["Si", 0.3333, 0.6667, 0.3802], ["Si", 0.3333, 0.1667, 0.3802], ["Si", 0.5, 0.5, 0.3802], ["Si", 0.6667, 0.8333, 0.3802], ["Si", 0.5, 1.0, 0.3802], ["Si", 0.6667, 0.3333, 0.3802], ["Si", 0.8333, 0.6667, 0.3802], ["Si", 0.8333, 0.1667, 0.3802], ["C", 0.1667, 0.6667, 0.3663], ["C", 0.3333, 0.0, 0.3663], ["C", 0.1667, 0.1667, 0.3663], ["C", 0.3333, 0.5, 0.3663], ["C", 0.5, 0.8333, 0.3663], ["C", 0.5, 0.3333, 0.3663], ["C", 0.6667, 0.6667, 0.3663], ["C", 0.8333, 0.0, 0.3663], ["C", 0.6667, 0.1667, 0.3663], ["C", 0.8333, 0.5, 0.3663], ["C", 0.0, 0.8333, 0.3663], ["C", 0.0, 0.3333, 0.3663], ["H", 0.1667, 0.6667, 0.3429], ["H", 0.3333, 0.0, 0.3429], ["H", 0.1667, 0.1667, 0.3429], ["H", 0.3333, 0.5, 0.3429], ["H", 0.5, 0.8333, 0.3429], ["H", 0.5, 0.3333, 0.3429], ["H", 0.6667, 0.6667, 0.3429], ["H", 0.8333, 0.0, 0.3429], ["H", 0.6667, 0.1667, 0.3429], ["H", 0.8333, 0.5, 0.3429], ["H", 0.0, 0.8333, 0.3429], ["H", 0.0, 0.3333, 0.3429], ["Si", 0.9986, 0.5013, 0.0008], ["Si", 0.1746, 0.8395, 0.0017], ["Si", 0.0013, 0.997, 0.0], ["Si", 0.1616, 0.3299, 0.0004], ["Si", 0.3319, 0.6649, 0.0014], ["Si", 0.3385, 0.1709, 0.0007], ["Si", 0.4956, 0.5052, 0.9999], ["Si", 0.6737, 0.8359, 0.9982], ["Si", 0.4977, 0.9976, 0.0002], ["Si", 0.6606, 0.3326, 0.9995], ["Si", 0.8424, 0.6659, 0.0009], ["Si", 0.8412, 0.1689, 0.9988], ["C", 0.1672, 0.6679, 0.014], ["C", 0.3376, 0.0049, 0.0153], ["C", 0.168, 0.166, 0.0132], ["C", 0.3292, 0.4977, 0.0145], ["C", 0.5027, 0.8324, 0.0128], ["C", 0.4998, 0.3397, 0.0142], ["C", 0.6707, 0.6668, 0.0121], ["C", 0.8357, 0.0015, 0.0137], ["C", 0.6687, 0.1665, 0.0113], ["C", 0.8303, 0.4959, 0.014], ["C", 0.0043, 0.8334, 0.0146], ["C", 0.0001, 0.3362, 0.0142], ["Si", 0.1666, 0.6666, 0.0554], ["Si", 0.3339, 0.001, 0.0558], ["Si", 0.1669, 0.1663, 0.0549], ["Si", 0.3321, 0.4988, 0.0555], ["Si", 0.5011, 0.8334, 0.0548], ["Si", 0.4999, 0.335, 0.0553], ["Si", 0.6675, 0.6664, 0.0546], ["Si", 0.8334, 0.0002, 0.0548], ["Si", 0.6673, 0.1665, 0.0543], ["Si", 0.8321, 0.4988, 0.0553], ["Si", 0.0008, 0.8335, 0.0555], ["Si", 0.9998, 0.3338, 0.0553], ["C", 0.1667, 0.5, 0.0689], ["C", 0.3333, 0.8333, 0.0689], ["C", 0.1667, 1.0, 0.0689], ["C", 0.3333, 0.3333, 0.0689], ["C", 0.5, 0.6667, 0.0689], ["C", 0.5, 0.1667, 0.0689], ["C", 0.6667, 0.5, 0.0689], ["C", 0.8333, 0.8333, 0.0689], ["C", 0.6667, 1.0, 0.0689], ["C", 0.8333, 0.3333, 0.0689], ["C", 0.0, 0.6667, 0.0689], ["C", 0.0, 0.1667, 0.0689], ["Si", 0.1667, 0.5, 0.1104], ["Si", 0.3333, 0.8333, 0.1104], ["Si", 0.1667, 1.0, 0.1104], ["Si", 0.3333, 0.3333, 0.1104], ["Si", 0.5, 0.6667, 0.1104], ["Si", 0.5, 0.1667, 0.1104], ["Si", 0.6667, 0.5, 0.1104], ["Si", 0.8333, 0.8333, 0.1104], ["Si", 0.6667, 1.0, 0.1104], ["Si", 0.8333, 0.3333, 0.1104], ["Si", 0.0, 0.6667, 0.1104], ["Si", 0.0, 0.1667, 0.1104], ["C", 0.1667, 0.6667, 0.1243], ["C", 0.3333, 0.0, 0.1243], ["C", 0.1667, 0.1667, 0.1243], ["C", 0.3333, 0.5, 0.1243], ["C", 0.5, 0.8333, 0.1243], ["C", 0.5, 0.3333, 0.1243], ["C", 0.6667, 0.6667, 0.1243], ["C", 0.8333, 0.0, 0.1243], ["C", 0.6667, 0.1667, 0.1243], ["C", 0.8333, 0.5, 0.1243], ["C", 0.0, 0.8333, 0.1243], ["C", 0.0, 0.3333, 0.1243], ["Si", 0.1667, 0.6667, 0.1657], ["Si", 0.3333, 0.0, 0.1657], ["Si", 0.1667, 0.1667, 0.1657], ["Si", 0.3333, 0.5, 0.1657], ["Si", 0.5, 0.8333, 0.1657], ["Si", 0.5, 0.3333, 0.1657], ["Si", 0.6667, 0.6667, 0.1657], ["Si", 0.8333, 0.0, 0.1657], ["Si", 0.6667, 0.1667, 0.1657], ["Si", 0.8333, 0.5, 0.1657], ["Si", 0.0, 0.8333, 0.1657], ["Si", 0.0, 0.3333, 0.1657], ["C", 1.0, 0.5, 0.1794], ["C", 0.1667, 0.8333, 0.1794], ["C", 0.0, 0.0, 0.1794], ["C", 0.1667, 0.3333, 0.1794], ["C", 0.3333, 0.6667, 0.1794], ["C", 0.3333, 0.1667, 0.1794], ["C", 0.5, 0.5, 0.1794], ["C", 0.6667, 0.8333, 0.1794], ["C", 0.5, 1.0, 0.1794], ["C", 0.6667, 0.3333, 0.1794], ["C", 0.8333, 0.6667, 0.1794], ["C", 0.8333, 0.1667, 0.1794], ["Si", 1.0, 0.5, 0.2209], ["Si", 0.1667, 0.8333, 0.2209], ["Si", 0.0, 0.0, 0.2209], ["Si", 0.1667, 0.3333, 0.2209], ["Si", 0.3333, 0.6667, 0.2209], ["Si", 0.3333, 0.1667, 0.2209], ["Si", 0.5, 0.5, 0.2209], ["Si", 0.6667, 0.8333, 0.2209], ["Si", 0.5, 1.0, 0.2209], ["Si", 0.6667, 0.3333, 0.2209], ["Si", 0.8333, 0.6667, 0.2209], ["Si", 0.8333, 0.1667, 0.2209], ["C", 0.1667, 0.6667, 0.2347], ["C", 0.3333, 0.0, 0.2347], ["C", 0.1667, 0.1667, 0.2347], ["C", 0.3333, 0.5, 0.2347], ["C", 0.5, 0.8333, 0.2347], ["C", 0.5, 0.3333, 0.2347], ["C", 0.6667, 0.6667, 0.2347], ["C", 0.8333, 0.0, 0.2347], ["C", 0.6667, 0.1667, 0.2347], ["C", 0.8333, 0.5, 0.2347], ["C", 0.0, 0.8333, 0.2347], ["C", 0.0, 0.3333, 0.2347], ["H", 0.1667, 0.6667, 0.2582], ["H", 0.3333, 0.0, 0.2582], ["H", 0.1667, 0.1667, 0.2582], ["H", 0.3333, 0.5, 0.2582], ["H", 0.5, 0.8333, 0.2582], ["H", 0.5, 0.3333, 0.2582], ["H", 0.6667, 0.6667, 0.2582], ["H", 0.8333, 0.0, 0.2582], ["H", 0.6667, 0.1667, 0.2582], ["H", 0.8333, 0.5, 0.2582], ["H", 0.0, 0.8333, 0.2582], ["H", 0.0, 0.3333, 0.2582], ["O", 0.0382, 0.5045, 0.6393], ["O", 0.7082, 0.1652, 0.7516], ["O", 0.0782, 0.1586, 0.6785], ["B", 0.0298, 0.759, 0.7855], ["O", 0.4123, 0.6851, 0.8346], ["O", 0.3544, 0.6304, 0.6371], ["O", 0.3373, 0.026, 0.6798], ["O", 0.8811, 0.0945, 0.7404], ["B", 0.915, 0.8707, 0.8185], ["O", 0.6983, 0.3756, 0.7647], ["O", 0.0178, 0.191, 0.9211], ["O", 0.1948, 0.2891, 0.7939], ["B", 0.5509, 0.4541, 0.8398], ["O", 0.9804, 0.9837, 0.8387], ["B", 0.5242, 0.3303, 0.707], ["Hf", 0.4334, 0.815, 0.8637], ["O", 0.0159, 0.0286, 0.6345], ["O", 0.9896, 0.5158, 0.9649], ["O", 0.0113, 0.8705, 0.6796], ["O", 0.4885, 0.3305, 0.924], ["O", 0.5506, 0.7347, 0.8912], ["O", 0.5649, 0.1568, 0.7917], ["O", 0.136, 0.8326, 0.6382], ["O", 0.2111, 0.1402, 0.8739], ["O", 0.3399, 0.5316, 0.9219], ["B", 0.6487, 0.466, 0.7738], ["O", 0.994, 0.6473, 0.6725], ["B", 0.1269, 0.3868, 0.8552], ["O", 0.4681, 0.9827, 0.9646], ["O", 0.7563, 0.77, 0.6795], ["O", 0.8859, 0.673, 0.9648], ["B", 0.1989, 0.2206, 0.7689], ["O", 0.631, 0.3308, 0.9641], ["O", 0.6912, 0.8316, 0.963], ["O", 0.6791, 0.8185, 0.6357], ["O", 0.7022, 0.2252, 0.6748], ["O", 0.594, 0.371, 0.6811], ["B", 0.4984, 0.0124, 0.798], ["B", 0.8175, 0.2126, 0.6655], ["O", 0.5778, 0.4804, 0.8694], ["B", 0.8868, 0.8445, 0.6939], ["O", 0.2851, 0.2975, 0.7456], ["O", 0.3681, 0.1848, 0.9651], ["B", 0.3773, 0.0572, 0.6514], ["O", 0.2766, 0.0399, 0.8207], ["Hf", 0.3847, 0.5277, 0.8075], ["O", 0.6787, 0.3551, 0.6356], ["B", 0.3365, 0.9337, 0.9513], ["O", 0.7982, 0.9226, 0.9008], ["B", 0.283, 0.6853, 0.7058], ["Hf", 0.459, 0.7612, 0.7523], ["O", 0.6382, 0.9655, 0.8719], ["B", 0.0771, 0.5893, 0.6645], ["O", 0.4954, 0.4057, 0.7749], ["B", 0.6543, 0.232, 0.7686], ["O", 0.9949, 0.8076, 0.8101], ["O", 0.0397, 0.6373, 0.7874], ["Hf", 0.0649, 0.4734, 0.7913], ["B", 0.3722, 0.5651, 0.9514], ["O", 0.593, 0.5851, 0.8229], ["O", 0.264, 0.8791, 0.8605], ["B", 0.7538, 0.3866, 0.8254], ["O", 0.4902, 0.5061, 0.6344], ["B", 0.7995, 0.9508, 0.7318], ["Hf", 0.8463, 0.8341, 0.9363], ["B", 0.2586, 0.5592, 0.9], ["O", 0.5158, 0.4331, 0.7235], ["B", 0.0841, 0.1583, 0.6489], ["O", 0.2152, 0.0064, 0.7248], ["O", 0.7366, 0.6048, 0.7808], ["B", 0.4961, 0.2814, 0.9502], ["B", 0.281, 0.4736, 0.6992], ["O", 0.1401, 0.3175, 0.9645], ["B", 0.8486, 0.1937, 0.7517], ["O", 0.6546, 0.8698, 0.7343], ["O", 0.1599, 0.4672, 0.8302], ["O", 0.8696, 0.3868, 0.8206], ["O", 0.3403, 0.1474, 0.6361], ["O", 0.5528, 0.68, 0.781], ["B", 0.9612, 0.6108, 0.95], ["O", 0.8159, 0.693, 0.6355], ["O", 0.9219, 0.254, 0.6863], ["B", 0.1397, 0.9726, 0.7504], ["O", 0.3918, 0.3643, 0.8334], ["B", 0.042, 0.7851, 0.6629], ["O", 0.3255, 0.6459, 0.9652], ["O", 0.1507, 0.2918, 0.6348], ["O", 0.0276, 0.9109, 0.9064], ["O", 0.01, 0.6536, 0.9227], ["O", 0.46, 0.0054, 0.6377], ["B", 0.7487, 0.7575, 0.65], ["B", 0.3338, 0.0713, 0.7077], ["Hf", 0.1538, 0.8266, 0.9006], ["O", 0.1855, 0.4443, 0.8823], ["O", 0.2042, 0.8553, 0.966], ["O", 0.2695, 0.6898, 0.8958], ["O", 0.2746, 0.578, 0.7762], ["B", 0.6758, 0.6805, 0.7974], ["O", 0.466, 0.9075, 0.779], ["B", 0.3243, 0.968, 0.8362], ["O", 0.4566, 0.1922, 0.7183], ["Hf", 0.0126, 0.0824, 0.8854], ["O", 0.7797, 0.8221, 0.8078], ["O", 0.6337, 0.3808, 0.829], ["Hf", 0.5374, 0.5208, 0.9069], ["B", 0.3973, 0.5381, 0.6491], ["O", 0.9557, 0.3174, 0.7637], ["O", 0.3304, 0.8034, 0.7217], ["O", 0.9952, 0.9799, 0.965], ["O", 0.8296, 0.1666, 0.638], ["B", 0.4302, 0.3766, 0.7479], ["O", 0.4526, 0.9717, 0.8279], ["O", 0.8782, 0.1795, 0.9634], ["B", 0.6574, 0.3146, 0.6641], ["O", 0.1485, 0.3689, 0.7077], ["O", 0.8905, 0.9034, 0.7203], ["B", 0.0499, 0.258, 0.691], ["O", 0.3285, 0.9506, 0.9221], ["Hf", 0.1996, 0.1661, 0.8319], ["B", 0.0109, 0.2267, 0.9491], ["O", 0.7264, 0.6394, 0.9212], ["O", 0.464, 0.5207, 0.9635], ["O", 0.3467, 0.6003, 0.7158], ["O", 0.0742, 0.8331, 0.7595], ["O", 0.1931, 0.6188, 0.6819], ["O", 0.0491, 0.2401, 0.8535], ["O", 0.3514, 0.4693, 0.675], ["B", 0.6651, 0.8746, 0.8882], ["O", 0.1303, 0.0725, 0.7689]]}, "definitions": "The barrier for holes is the channel's valence edge less the insulator's, and that for electrons is the insulator's conduction edge less the channel's. By our own rule, the glass's valence edge passes over one filled level for every 20 anions, which in oxides usually puts it 0.2 to 0.7 eV under the highest, and with nitrogen can put it further. Its conduction edge passes over up to as many empty levels that are spread over fewer than ten atoms.", "run_times": ["r²SCAN and HSE06 on the channel's crystal (8 atoms): 8 s on 16 vCPUs (Intel Xeon).", "melt, quench and vibrations of the glass with PET-MAD, 6 runs (117 atoms): 2,475 to 3,810 s each on 4 vCPUs (AMD EPYC).", "r²SCAN relaxation of the glass in the DFT code, 6 runs (117 atoms): 193 to 796 s each on 16 vCPUs (AMD EPYC).", "levels of the glass in the DFT code, once with HSE06 and twice with dielectric-dependent PBE0, 6 runs (117 atoms): 282 to 565 s each on 16 vCPUs (AMD EPYC, Intel Xeon).", "melt and quench of the insulator on the channel with PET-MAD, 10 runs (297 atoms): 1,082 to 5,995 s each on 16 vCPUs (AMD EPYC).", "r²SCAN relaxation of the stack in the DFT code, 10 runs (393 atoms): 210 to 457 s each on 16 vCPUs (AMD EPYC, Intel Xeon)."]}